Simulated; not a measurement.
{"formula": "Ag2IrO5", "space_group": "C2/c", "property": "optical response and colour of a metal", "method": {"name": "r²SCAN", "program": "dft", "known_error": "In our tests on 21 metals, its reflectance near 633 nm missed the measured one by 4 percentage points in the median, but by 19 to 28 in copper, TiN and AuAl₂, and in an earlier test by 38 in VN."}, "notes": ["The spectrum is that of independent particles, without local fields or spin–orbit coupling. The free electrons' damping isn't calculated, but taken as 0.1 eV. The transitions between bands are smeared by 0.1 eV, and their lifetimes, which would smooth peaks and dips, are left out.", "A reflectance is a flat surface's at normal incidence, and the colour is that of its mirror reflection in daylight. They and ε are means over polarisations. The film is free-standing and has that mean ε, and the sunlight is AM1.5G. The sphere is far smaller than the wavelength, and a value for a range is a mean over photon energy.", "r²SCAN puts the filled d bands of Ag too high, so any transitions from them begin too low, in a true metal by some tenths of an eV.", "The lowest plasmon is taken as the first energy at which ε₁ rises through zero with an ε₂ under 2, or under 5 if that zero is sharp."], "caution": "The crystal's structure or ground state is in some doubt; see the notes after the results.", "values": {"unscreened_plasma_energy_of_free_electrons_eV": 2.56, "least_unscreened_plasma_energy_over_polarisations_eV": 1.02, "polarisation_of_plasmon_and_onset": "in the direction in which the crystal conducts best", "lowest_plasmon_eV": null, "interband_onset_eV": null, "reflectance_percent": {"450 nm": 39, "550 nm": 55, "633 nm": 59, "650 nm": 60}, "permittivity_at_633_nm": {"ε1": -6.3, "ε2": 9.1}, "interband_ε2": {"0.5 eV": 46, "0.75 eV": 46, "1 eV": 31, "1.25 eV": 21, "1.5 eV": 19, "2 eV": 8.7, "3 eV": 3.3, "5 eV": 2.9}, "plasmonic_quality_−ε1/ε2_at_633_nm": 0.68, "colour_CIELAB": {"L*": 78, "a*": 0, "b*": 15, "C*": 15}, "sunlight_absorbed_by_an_opaque_piece_percent": 42, "daylight_through_a_10_nm_film_percent": 51, "width_of_hyperbolic_range_eV": 0.0, "absorption_of_a_small_sphere_in_water_um2_per_um3": {"400 to 700 nm": 43, "700 to 1350 nm": 6.4}, "mean_interband_ε2_from_800_to_2500_nm": 32}, "structure": {"cell": {"a": 10.816, "b": 5.222, "c": 7.288, "beta": 109.47}, "sites": [["Ag", "8f", 0.1473, 0.4922, 0.317], ["Ir", "4a", 0, 0, 0], ["O", "4e", 0, 0.1002, 0.25], ["O", "8f", 0.1243, 0.27, 0.04], ["O", "8f", 0.1405, 0.2345, 0.5901]], "relaxed_in": "r²SCAN", "starting_structure": "a calculated one from the Alexandria database"}, "ground_state": {"method": "r²SCAN", "program": "dft", "energy_above_hull_meV_per_atom": 69, "magnetic_order": "none"}, "notes_on_the_results": {"notes": ["The free electrons' plasma energy is 2.56 eV (3.2 along b, 2.9 along c and 1.0 perpendicular to the bc plane). The plasmon is given for light polarised in the direction in which the crystal conducts best. That polarisation's ε₁ first rises through zero at 3.79 eV, but with an ε₂ of 2.0 that is too damped to count as a plasmon. With such a loss a zero counts only if its width is under a fifth of its energy, and this one's width is 1.26 eV. That polarisation has no plasmon up to 24 eV.", "Up to 8 eV, the mean ε₂ of the transitions between bands has a local peak of 4.5 at 6.8 eV. For light polarised in the direction in which the crystal conducts best, the ε₂ of the transitions between bands is already over 1 at 0.3 eV, the lowest energy that is looked at, so no onset is given.", "At 633 nm, depending on the polarisation, the reflectance runs from 58 to 60%, a contrast of 3 points by the unrounded values.", "Between 0.5 and 5 eV, a small sphere of it in water absorbs with its most prominent peak at 2.74 eV, where its cross-section for each volume is 58 μm² per μm³ and ε is −2.7 + 4.7i for the polarisation that absorbs most. The sphere's plasmon needs ε₁ near −3.5 and a small ε₂.", "From 0.3 eV, the lowest energy that is looked at, to 1.44 eV, ε₁ is negative for one polarisation and positive for another, and that is the widest of several such stretches. But to count as hyperbolic it has to be larger in size than ε₂ in both, and no such range is 0.05 eV wide. Within that stretch it comes nearest at 0.83 eV, where ε is −33 + 41i along c and 19 + 25i perpendicular to the bc plane.", "The remaining notes are on the crystal's structure and ground state.", "By the formula's charges, there are holes on its Ag or its anions, which r²SCAN may spread too far. So the real crystal may have moments or a gap, as most other salts with such holes do in our calculations."]}, "run_times": {"this_property": ["r²SCAN single point with independent-particle optics (16 atoms, 384 k-points, 159 bands, k·p interpolation between the k-points): 48 s on 16 vCPUs (AMD EPYC)."]}}